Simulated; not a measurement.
{"title": "the first reaction of F₂ near the Si–Si back bond of (*Si)₂SiF₂, on Si(100)-(2×1), with one F on each dimer atom (after 1 F₂)", "sort": "an etchant's first reaction at a bond", "process": "chemical etching, by neutral molecules or atoms in a vacuum, with no ions, light or solvent", "equation": "the surface + F₂(g) → F (on a further Si45 and a further Si53) + F (on the site's own Si49), with the surface's Si45–Si53 parted", "notation": "A star marks an atom that is bound to the rest of the solid, a dot a dangling bond, and (g) one molecule or atom in the gas.", "surface": "Si(100)-(2×1), with one F on each dimer atom. The surface had already been through (*Si)₂(*SiF)SiF + F₂(g) → (*Si)₂SiF₂ + *SiF₂. Each earlier step gave the lowest such product that a search found, whatever its barrier.", "molecules": ["F₂, fluorine"], "method": {"slab": "The slab was cut from the bulk crystal, with 7 atomic layers and an H-capped back. The lowest 2 layers and their H are held. For this record DFT relaxed all but the 32 held atoms of the slab's 82 (Si₅₆H₁₆F₁₀), in a periodic cell of 10.87 by 10.87 Å at 90° (1.18 nm²) that is 25 Å high.", "dft": "Plane-wave PAW DFT, with a cutoff of 570 eV (around which the plane waves fade out), a 2×2 mesh of k-points shifted from Γ by 0.5 and 0.5 of a step, Gaussian smearing of 0.01 eV and a dipole correction. Each gas is one molecule in a box, at the same cutoff. Structures were converged on r²SCAN+rVV10's own forces, to 0.03 eV/Å unless a doubt says otherwise, by our optimiser, in which a learned potential only chooses the next point. Each energy is then a single point with a search for lower electronic states, magnetic ones included. The values in HSE06-D3(BJ), rev-vdW-DF2 and RPBE are such single points on r²SCAN+rVV10's structures, and not those methods' own minima or saddles. RPBE has no dispersion term, so can put a state that dispersion binds, as it does a large adsorbed molecule, far too high. The values on a finer k-mesh are single points on the same structures.", "search": "Paths were searched with the potential PET-MAD (PET-MAD-S 1.6, learned from r²SCAN without spin), with D3(BJ) added. From 5 choices of reacting atoms it relaxed 80 poses with the bonds half made, tried to climb from 16 of them to saddles, and drove the bonds from 10 other starts, and found 10 paths, repeats included. The choices were of these sorts: end on; side on. 2 of the lowest paths were then tried in DFT. The record gives one that runs downhill from the gas if there is one, and otherwise the lowest, preferring those without side reactions. Each saddle has a negative curvature in DFT, and was followed down on both sides. A lower path, or another reaction altogether, may exist. Any barrier between the gas and the path's start wasn't searched for in DFT. Beside those counts, a second search from 40 new starts, with another learned potential, offered DFT no further path. Paths that begin after some other reaction were refused.", "zero_point_terms": "They are harmonic, from the vibrations of 12 atoms at and around the reacting bonds, with all the others held.", "warnings": "The optimiser's points go through the program's interface for dynamics, which can warn of a trajectory's energy whenever the search jumps to an unrelated structure. A real change of electronic state at a given structure shows against its single point, and is then listed as a doubt."}, "known_errors": ["Where 17 saddles from the same search were set against experiments, mostly for small molecules on silicon and metals, r²SCAN+rVV10's energy from the gas was off by 0.38 eV on average (70% of their mean size), and too low in 16. Against seven measured activation energies of eliminations from silanes, halodisilanes and germanes in the gas, r²SCAN+rVV10 with zero-point terms was off by 0.18 eV on average (8%), and missed our mark on the changes between like reactions (0.28 eV off, or about 100% of their mean size). On those molecules ωB97M-V (7%) and CCSD(T) (5%) met our marks. The highest step of one atom's removal didn't predict the measured activation energies of eight whole etches of Si and SiO₂, and missed our mark. Three of those, all by halogens or their atoms, had a stage for which no path to a stable product was found, and the other five were off by 0.8 eV on average (about 80%).", "In a random 44 steps with a whole barrier, a harder search from another seed moved that by a mean 0.04 eV (3%), and lowered no highest saddle by over 0.05 eV, but in two it found only a barrier 0.3 or 0.5 eV (5 or 48%) higher. Of eight with a partial or stray path, it lowered one by 1.05 eV (75% of those barriers' mean). Of 11 with no barrier, it gave a saddle in one. ", "Energies are electronic ones, extrapolated to no smearing, with no zero-point, thermal or entropy terms and no spin–orbit coupling. They hold for this slab and coverage, and the slab's size wasn't varied for this case.", "A surface that earlier steps prepared may not be in its lowest form. ", "Only this bond was searched, so the etchant may react more easily at another. "], "doubts": ["Some of these results are doubtful; see the notes after them."], "reacting_bonds": {"mechanism_searched": "A search for the cleavage of just this bond found no path from the whole etchant and surface. So this one asked only for one F–F bond's parting beside it, and the equation tells what followed.", "how_the_search_began": "side on", "bonds_to_break": ["F83–F84"], "pairs_that_the_search_drew_together": ["Si49–F83", "Si48–F84"], "bonds_free_to_break_or_stay": ["Si49–Si48"]}, "outcome": "One saddle was found on the path.", "values": [{"quantity": "barrier", "definition": "The energy of the saddle less that of the path's start.", "eV": {"r²SCAN+rVV10": 0.04, "HSE06-D3(BJ)": 0.09, "rev-vdW-DF2": 0.05, "RPBE": 0.15, "r²SCAN+rVV10 on a finer k-mesh": 0.04}, "agreement": "The slab's 3 methods with dispersion span 0.05 eV.", "zero_point_term_to_add_eV": {"r²SCAN+rVV10": -0.01}}, {"quantity": "saddle's energy from the gas", "definition": "The energy of the saddle less that of the reactants apart. It's negative where the saddle lies below the gas's level.", "eV": {"r²SCAN+rVV10": -0.14, "HSE06-D3(BJ)": 0.05, "rev-vdW-DF2": -0.05, "RPBE": 0.31, "r²SCAN+rVV10 on a finer k-mesh": -0.14}, "agreement": "The slab's 3 methods with dispersion disagree on the sign, and span 0.19 eV, or 136% of r²SCAN+rVV10's value. RPBE, without dispersion, has the opposite sign to r²SCAN+rVV10.", "zero_point_term_to_add_eV": {"r²SCAN+rVV10": 0.01}}, {"quantity": "reverse barrier", "definition": "The energy of the saddle less that of the path's end.", "eV": {"r²SCAN+rVV10": 5.89, "HSE06-D3(BJ)": 5.71, "rev-vdW-DF2": 5.66, "RPBE": 5.29, "r²SCAN+rVV10 on a finer k-mesh": 5.89}, "agreement": "The slab's 3 methods with dispersion span 0.23 eV, or 4% of r²SCAN+rVV10's value.", "zero_point_term_to_add_eV": {"r²SCAN+rVV10": -0.03}}, {"quantity": "largest rise", "definition": "Each method's own largest rise from one state to a later one, between the reactants and the products, among the states that it calculated. In r²SCAN+rVV10 it's from the path's start to the saddle.", "eV": {"r²SCAN+rVV10": 0.04, "HSE06-D3(BJ)": 0.09, "rev-vdW-DF2": 0.05, "RPBE": 0.31, "r²SCAN+rVV10 on a finer k-mesh": 0.04}, "agreement": "The slab's 3 methods with dispersion span 0.05 eV.", "zero_point_term_to_add_eV": {"r²SCAN+rVV10": -0.01}}, {"quantity": "adsorption energy", "definition": "The energy of the path's start less that of the reactants apart. It's negative where the gas binds, before it reacts. Only places near the reacting sites were searched.", "eV": {"r²SCAN+rVV10": -0.18, "HSE06-D3(BJ)": -0.04, "rev-vdW-DF2": -0.1, "RPBE": 0.16, "r²SCAN+rVV10 on a finer k-mesh": -0.18}, "agreement": "The slab's 3 methods with dispersion agree on the sign, and span 0.14 eV, or 78% of r²SCAN+rVV10's value. RPBE, without dispersion, has the opposite sign to r²SCAN+rVV10.", "zero_point_term_to_add_eV": {"r²SCAN+rVV10": 0.02}}, {"quantity": "reaction energy", "definition": "The energy of the path's end less that of the reactants apart. It's negative where the step releases energy. The product is the minimum in which this path ends, and may not be the lowest.", "eV": {"r²SCAN+rVV10": -6.04, "HSE06-D3(BJ)": -5.66, "rev-vdW-DF2": -5.71, "RPBE": -4.98, "r²SCAN+rVV10 on a finer k-mesh": -6.04}, "agreement": "The slab's 3 methods with dispersion agree on the sign, and span 0.38 eV, or 6% of r²SCAN+rVV10's value. RPBE, without dispersion, has the same sign as r²SCAN+rVV10.", "zero_point_term_to_add_eV": {"r²SCAN+rVV10": 0.05}}], "rate_constants": {"about": "log₁₀ of rates in s⁻¹ over one saddle at one site, by harmonic transition-state theory. Each takes its method's energies, and r²SCAN+rVV10's quantum vibrations of the atoms that the zero-point terms cover, with those under 50 cm⁻¹ raised to that. The spread is that of the methods with dispersion. It isn't the whole error, since tunnelling, other paths, anharmonic motion and the other atoms' entropy are left out. None is given where a barrier is too low for the theory, or from a molecule that the method binds by under 3kT. They haven't been checked against measurements, and aren't rates of growth or etching.", "tables": [{"of": "From the gas over the saddle. It's for a free site and an ideal gas at 1 Torr, and holds while adsorbed molecules mostly desorb again. None is given where they would mostly fill the site.", "rates": [{"celsius": 25, "log10_per_second": {"r²SCAN+rVV10": 4.9, "HSE06-D3(BJ)": 1.7, "rev-vdW-DF2": 3.4, "RPBE": -2.7}, "spread_in_decades": 3.2}, {"celsius": 250, "log10_per_second": {"r²SCAN+rVV10": 4.2, "HSE06-D3(BJ)": 2.4, "rev-vdW-DF2": 3.3, "RPBE": -0.2}, "spread_in_decades": 1.8}, {"celsius": 600, "log10_per_second": {"r²SCAN+rVV10": 4.0, "HSE06-D3(BJ)": 2.9, "rev-vdW-DF2": 3.4, "RPBE": 1.4}, "spread_in_decades": 1.1}]}, {"of": "From the path's start over the saddle. The molecule can desorb instead, so this doesn't rank gases by how readily they react.", "rates": [{"celsius": 25, "log10_per_second": {"r²SCAN+rVV10": null, "HSE06-D3(BJ)": null, "rev-vdW-DF2": 11.5, "RPBE": null}}]}, {"of": "Backwards from the path's end over the saddle.", "rates": [{"celsius": 25, "log10_per_second": {"r²SCAN+rVV10": -85.7, "HSE06-D3(BJ)": -82.6, "rev-vdW-DF2": -81.8, "RPBE": -75.5}, "spread_in_decades": 3.9}, {"celsius": 250, "log10_per_second": {"r²SCAN+rVV10": -42.9, "HSE06-D3(BJ)": -41.1, "rev-vdW-DF2": -40.7, "RPBE": -37.1}, "spread_in_decades": 2.2}, {"celsius": 600, "log10_per_second": {"r²SCAN+rVV10": -20.1, "HSE06-D3(BJ)": -19.1, "rev-vdW-DF2": -18.8, "RPBE": -16.6}, "spread_in_decades": 1.3}]}]}, "notes": ["In the potential, 10 of the 10 paths that were found reached the product with no saddle."], "states": {"about": "All of these are r²SCAN+rVV10's, unless a key names another method. An atom's number is its place in the cell, and a bonded neighbour is any atom within about 1.3 times the sum of the covalent radii, which at a saddle can be a mere contact. Energies count from the surface before the step, with any arriving gas far away. An imaginary wavenumber is from DFT's curvature along a direction that the optimiser's model gave, so its size is a lower limit. Bader's charges are left out where their basins were doubtful, and on a slab with covalent bonds between like atoms, where their signs can mislead. Löwdin's are on another scale, and are too positive by the electrons that their orbitals miss, as their mean shows. A slab's gap and edges are those of the whole thin slab at its k-points, surface states and underside included, so they aren't the material's own. Those points omit Γ, so they can overstate even the slab's gap, and serve only to compare states. Where a molecule has no bound empty level, its LUMO is a state of its box. The dipole is the whole cell's, and is positive where its positive end is on top.", "in_order": [{"state": "the surface before the step", "is": "a minimum", "lengths_Å": {"Si49–Si48": 2.35}, "bonded_neighbours_Å": {"Si48": "Si49 2.35, Si36 2.35, Si56 2.36, Si33 2.37", "Si49": "F81 1.58, F73 1.60, Si48 2.35, Si41 2.35"}, "loewdin_charges_e": {"Si48": -0.11, "Si49": 1.25, "mean of all atoms": 0.04}, "gap_eV": {"r²SCAN+rVV10": 1.44, "HSE06-D3(BJ)": 1.9}, "band_edges_from_the_vacuum_eV": {"r²SCAN+rVV10": {"highest_filled": -6.73, "lowest_empty": -5.29}, "HSE06-D3(BJ)": {"highest_filled": -7.11, "lowest_empty": -5.21}}, "dipole_e_Å": -1.02}, {"state": "the arriving gas", "is": "a molecule of F₂", "lengths_Å": {"F83–F84": 1.4}, "bonded_neighbours_Å": {"F83": "F84 1.40", "F84": "F83 1.40"}, "loewdin_charges_e": {"F83": 0.02, "F84": 0.02, "mean of all atoms": 0.02}, "homo_lumo_gap_eV": {"r²SCAN+rVV10": 4.73, "HSE06-D3(BJ)": 7.19}}, {"state": "the path's start", "is": "a minimum", "energy_eV": -0.18, "lengths_Å": {"F83–F84": 1.4, "Si49–F83": 3.23, "Si48–F84": 4.11, "Si49–Si48": 2.35}, "bonded_neighbours_Å": {"Si48": "Si49 2.35, Si36 2.36, Si56 2.36, Si33 2.37", "Si49": "F81 1.58, F73 1.60, Si41 2.34, Si48 2.35", "F83": "F84 1.40", "F84": "F83 1.40"}, "loewdin_charges_e": {"Si48": -0.1, "Si49": 1.25, "F83": 0.02, "F84": 0.02, "mean of all atoms": 0.04}, "gap_eV": {"r²SCAN+rVV10": 1.13, "HSE06-D3(BJ)": 1.9}, "dipole_e_Å": -1.01}, {"state": "the saddle", "is": "a saddle", "energy_eV": -0.14, "lengths_Å": {"F83–F84": 1.41, "Si49–F83": 3.25, "Si48–F84": 3.48, "Si49–Si48": 2.36}, "imaginary_wavenumber_per_cm": 58, "bonded_neighbours_Å": {"Si48": "Si49 2.36, Si36 2.36, Si56 2.36, Si33 2.37", "Si49": "F81 1.58, F73 1.60, Si41 2.33, Si48 2.36", "F83": "F84 1.41", "F84": "F83 1.41"}, "loewdin_charges_e": {"Si48": -0.1, "Si49": 1.25, "F83": 0.03, "F84": 0.0, "mean of all atoms": 0.04}, "gap_eV": {"r²SCAN+rVV10": 0.67, "HSE06-D3(BJ)": 1.86}, "dipole_e_Å": -1.0}, {"state": "the path's end", "is": "a minimum", "energy_eV": -6.04, "lengths_Å": {"F83–F84": 2.84, "Si49–F83": 1.64, "Si48–F84": 4.25, "Si49–Si48": 2.5}, "bonded_neighbours_Å": {"Si48": "Si56 2.35, Si36 2.35, Si33 2.37, Si49 2.50", "Si49": "F81 1.58, F73 1.64, F83 1.64, Si41 2.47, Si48 2.50", "F83": "Si49 1.64", "F84": "Si53 1.74, Si45 1.84"}, "loewdin_charges_e": {"Si48": -0.11, "Si49": 1.51, "F83": -0.49, "F84": -0.39, "mean of all atoms": 0.05}, "gap_eV": {"r²SCAN+rVV10": 0.99, "HSE06-D3(BJ)": 1.41}, "dipole_e_Å": -1.1, "other_bonds_since_the_reactants": "Si45–F84 and Si53–F84 formed, and Si45–Si53 parted"}]}, "structures": {"about": "Positions in Å of the reacting groups and the atoms that hold them, with the vacuum along +z. The minima and saddles are r²SCAN+rVV10's. The slab is periodic in its plane, so two bonded atoms may be printed a cell apart.", "the path's start": "Si33 -0.02 5.42 12.45; Si36 2.74 2.75 12.31; Si41 4.15 6.79 13.69; Si45 -1.41 6.85 13.74; Si48 1.37 4.02 13.75; Si49 2.60 5.59 14.99; Si53 -3.23 5.96 14.94; Si56 0.49 2.19 14.96; F73 1.54 6.70 15.43; F81 3.23 5.05 16.34; F83 0.77 5.08 17.60; F84 -0.54 5.30 17.16", "the saddle": "Si33 -0.03 5.42 12.46; Si36 2.74 2.76 12.31; Si41 4.15 6.79 13.67; Si45 -1.42 6.84 13.77; Si48 1.38 4.03 13.77; Si49 2.62 5.61 14.98; Si53 -3.26 5.96 14.95; Si56 0.50 2.19 14.96; F73 1.60 6.76 15.41; F81 3.23 5.07 16.34; F83 0.55 5.13 17.43; F84 -0.44 5.30 16.44", "the path's end": "Si33 0.07 5.37 12.43; Si36 2.74 2.77 12.31; Si41 4.00 6.71 13.78; Si45 -1.15 7.00 13.60; Si48 1.50 4.09 13.81; Si49 2.29 5.89 15.36; Si53 -3.72 5.79 15.21; Si56 0.52 2.27 14.93; F73 2.36 7.48 15.77; F81 3.01 5.16 16.56; F83 0.68 5.84 15.71; F84 -2.03 6.16 14.97"}, "notes_on_the_results": {"doubts": ["By the path's end, Si45–Si53 parted too. The search didn't ask for that, and the energies include it.", "At the saddle none of the step's own bonds is clearly forming or breaking: each is either well beyond a bond's length or little changed by the unstable mode, in which F84 moves most. So it's either a very loose saddle or that of another motion on the way, such as a group's turning. Values that rest on it are this path's, and a better path may lie lower."]}, "run_times": ["search for the lowest product with the learned potential PET-MAD and D3(BJ), 2 runs (82 to 84 atoms): 171 to 282 s each on 16 vCPUs (AMD EPYC).", "r²SCAN+rVV10 relaxation, with the learned potential PET-MAD choosing the steps, 10 runs (80 to 84 atoms): 30 to 184 s each on 16 vCPUs (AMD EPYC, Intel Xeon).", "r²SCAN+rVV10 single point, with a search for lower electronic states, 17 runs (80 to 84 atoms): 46 to 254 s each on 16 vCPUs (AMD EPYC, Intel Xeon).", "r²SCAN+rVV10 relaxation of a molecule in the DFT code, with the learned potential PET-MAD choosing the steps (2 atoms): 16 s on 8 vCPUs (AMD EPYC).", "r²SCAN+rVV10 single point of a molecule in the DFT code, with a search for lower electronic states, 2 runs (2 atoms): 15 to 18 s each on 8 vCPUs (AMD EPYC).", "relaxations with the learned potential PET-MAD and D3(BJ) (82 atoms): 104 s on 8 vCPUs (Intel Xeon).", "search for the step's paths with the learned potential PET-MAD and D3(BJ), 2 runs (84 atoms): 481 to 3,188 s each on 16 vCPUs (Intel Xeon).", "starts for a second search with the learned potential PET-MAD and D3(BJ), 2 runs (84 atoms): 292 to 299 s each on 8 vCPUs (AMD EPYC).", "searches for saddles and their ends with a learned potential, and not DFT, 2 runs (84 atoms): 54 to 90 s each on one shared H100.", "rev-vdW-DF2 single point of a molecule in the DFT code, with a search for lower electronic states (2 atoms): 8 s on 8 vCPUs (AMD EPYC).", "RPBE single point of a molecule in the DFT code, with a search for lower electronic states (2 atoms): 5 s on 8 vCPUs (AMD EPYC).", "HSE06-D3(BJ) single point of a molecule in the DFT code, with a search for lower electronic states (2 atoms): 14 s on 8 vCPUs (AMD EPYC).", "ωB97M-V single point of a molecule in the DFT code, with a search for lower electronic states (2 atoms): 33 s on 8 vCPUs (AMD EPYC).", "rev-vdW-DF2 single point, with a search for lower electronic states, 4 runs (82 to 84 atoms): 32 to 41 s each on 16 vCPUs (AMD EPYC).", "RPBE single point, with a search for lower electronic states, 4 runs (82 to 84 atoms): 26 to 77 s each on 16 vCPUs (AMD EPYC, Intel Xeon).", "HSE06-D3(BJ) single point, with a search for lower electronic states, 3 runs (82 to 84 atoms): 19 to 24 s each on one H200.", "ωB97M-V single point, with a search for lower electronic states, 2 runs (82 to 84 atoms): 31 to 35 s each on one H200.", "r²SCAN+rVV10 force constants by finite differences in the DFT code, 6 runs (82 to 84 atoms): 793 to 1,028 s each on 16 vCPUs (AMD EPYC 9755, Intel Xeon 6975P-C).", "r²SCAN+rVV10 force constants by finite differences in the DFT code (2 atoms): 20 s on 8 vCPUs (AMD EPYC).", "r²SCAN+rVV10 search for saddles and their ends in the DFT code, with the learned potential PET-MAD choosing the steps (84 atoms): 2,260 s on 16 vCPUs (Intel Xeon).", "rev-vdW-DF2 single points on 3 structures in the DFT code, with a search for lower electronic states (84 atoms): 301 s on 16 vCPUs (Intel Xeon).", "RPBE single points on 3 structures in the DFT code, with a search for lower electronic states (84 atoms): 192 s on 16 vCPUs (AMD EPYC).", "HSE06-D3(BJ) single points on 3 structures in the DFT code, with a search for lower electronic states (84 atoms): 45 s on one H200.", "r²SCAN+rVV10 single points on 3 structures in the DFT code, with a search for lower electronic states (84 atoms): 822 s on 16 vCPUs (AMD EPYC).", "search for open lines to the bond with the learned potential PET-MAD and D3(BJ) (84 atoms): 565 s on 16 vCPUs (AMD EPYC).", "r²SCAN+rVV10 search for a direct attack in the DFT code, with the learned potential PET-MAD choosing the steps (84 atoms): 2,085 s on 16 vCPUs (Intel Xeon).", "search for an intact product with the learned potential PET-MAD and D3(BJ) (84 atoms): 281 s on 16 vCPUs (AMD EPYC).", "HSE06-D3(BJ) single point, with a search for lower electronic states (84 atoms): 405 s on 16 vCPUs (Intel Xeon).", "ωB97M-V single point, with a search for lower electronic states (84 atoms): 2,448 s on 16 vCPUs (Intel Xeon)."]}